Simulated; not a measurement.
{"formula": "ZnS", "space_group": "P6_3mc", "property": "the electronic and static permittivities, Born charges and optical vibrations at Γ", "method": {"name": "the dielectric response, starting from the crystal as relaxed in r²SCAN+D3", "program": "our DFT code", "run_in": "r²SCAN+D3", "as_run": ["Our DFT code calculated the response to a field and the vibrations at Γ by perturbation theory in r²SCAN+D3, for the relaxed crystal. The k-mesh may be coarse for the vibrations. It wasn't refined further, since a small error in their forces would change the static permittivity by under 4%."], "by_quantity": ["birefringence: r²SCAN+D3, of the electrons alone, at long wavelengths; in size", "refractive index: r²SCAN+D3, of the electrons alone, at long wavelengths"], "in_general": "Perturbation theory gives the electronic permittivity and, except in most magnets, the Born charges. Where it can't take the ground state's functional, another stands in. Harmonic vibrations give the ions' part. Against measurements, r²SCAN's electronic permittivity was typically 5% off (HSE06's 2%), at worst 31% high or 66% low, and the top frequency 3%. Across 120 crystals, r²SCAN's static permittivity was typically 4% off below 20, and 21% above. Our DFT code gives the electrons' response and force constants. A repeat uses VASP. Our own scripts take slopes where runs give only forces or Berry phases, impose symmetry and sum rules, find the modes, and apply Gonze and Lee's formulas."}, "caution": "Some of these results are doubtful; see the notes after them.", "structure": {"cell": {"a": 3.786, "c": 6.214}, "sites": [["Zn", "2b", "1/3", "2/3", 0], ["S", "2b", "1/3", "2/3", 0.3741]], "relaxed_in": "r²SCAN+D3", "starting_structure": "a measured one from the Crystallography Open Database"}, "values": {"electronic_permittivity": 5.38, "static_permittivity": 8.2, "refractive_index": 2.32, "birefringence": 0.024, "lowest_optical_vibration_at_Γ_in_cm⁻¹": 71, "highest_vibration_at_Γ_without_the_longitudinal_shift_in_cm⁻¹": 347, "highest_vibration_at_Γ_with_the_longitudinal_shift_in_cm⁻¹": 349}, "notes_on_the_results": {"notes": ["Our DFT code calculated the response to a field and the vibrations at Γ by perturbation theory in r²SCAN+D3, for the relaxed crystal. The k-mesh may be coarse for the vibrations. It wasn't refined further, since a small error in their forces would change the static permittivity by under 4%.", "Electronic permittivity ε∞, with the ions held: 5.35 in the plane of a and b and 5.46 along c, with a mean of 5.38. Well below the gap and above the vibrations, the mean gives a refractive index of 2.320, and the birefringence is 0.024, with the higher index for a field along c.", "Born charges in e, as means over directions: Zn +1.95, S −1.95. For a shift and a field along c they are +2.01 and −2.01.", "Static permittivity, with the ions free and the cell held: 8.06 in the plane of a and b and 8.55 along c, with a mean of 8.23. Of the 2.84 that the ions add to the mean, 1.81 comes from the vibration at 283 cm⁻¹ (kinetic energy 67% S and 33% Zn) and 1.03 from that at 279 cm⁻¹ (67% S and 33% Zn). The polar vibrations' mean frequency, weighted by what each adds and taken over inverse squares, is 281 cm⁻¹.", "Optical vibrations at Γ, without the longitudinal shift, in cm⁻¹: 71 (×2), 198, 279*, 283* (×2), 290 (×2), 347. Those marked * are infrared-active. The lowest one's kinetic energy is 75% Zn and 25% S, and the highest one's 97% S. With the field that a long polar wave brings, the highest frequency in any direction is 349 cm⁻¹, and that vibration's kinetic energy is 67% S and 33% Zn."]}, "run_times": {"this_calculation": ["Our DFT code, r²SCAN+D3 DFPT Γ-point phonons, permittivity and Born charges with their ground state (4 atoms, 245 k-points, 384-point k-mesh for the field's response in a reduced basis): 3.8 min on 4 vCPUs (Intel Xeon)."]}}